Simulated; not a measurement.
{"formula": "Th6As2P3S", "space_group": "C2/m", "property": "optical response and colour of a metal", "method": {"name": "r²SCAN+rVV10", "program": "dft", "known_error": "In our tests on 21 metals, its reflectance near 633 nm missed the measured one by 4 percentage points in the median, but by 19 to 28 in copper, TiN and AuAl₂, and in an earlier test by 38 in VN."}, "notes": ["The spectrum is that of independent particles, without local fields or spin–orbit coupling. The free electrons' damping isn't calculated, but taken as 0.1 eV. The transitions between bands are smeared by 0.1 eV, and their lifetimes, which would smooth peaks and dips, are left out.", "A reflectance is a flat surface's at normal incidence, and the colour is that of its mirror reflection in daylight. They and ε are means over polarisations. The film is free-standing and has that mean ε, and the sunlight is AM1.5G. The sphere is far smaller than the wavelength, and a value for a range is a mean over photon energy. The dip is the lowest clear local minimum from 390 to 750 nm, and its place is only rough.", "The lowest plasmon is taken as the first energy at which ε₁ rises through zero with an ε₂ under 2, or under 5 if that zero is sharp. The strongest peak of energy loss can lie far higher. Over 8 eV ε₁ often grazes zero, so the plasmon can be many eV wide, and another zero could have counted. Its energy hasn't been tested against measurement."], "structure": {"cell": {"a": 18.141, "b": 4.153, "c": 8.324, "beta": 103.61}, "sites": [["Th", "4i", 0.1644, 0, 0.0908], ["Th", "4i", 0.1681, 0, 0.5756], ["Th", "4i", 0.4965, 0, 0.7534], ["As", "4i", 0.3344, 0, 0.1677], ["P", "2a", 0, 0, 0], ["P", "4i", 0.3322, 0, 0.6656], ["S", "2c", 0, 0, 0.5]], "relaxed_in": "r²SCAN+rVV10", "starting_structure": "a calculated one from the Alexandria database"}, "values": {"unscreened_plasma_energy_of_free_electrons_eV": 4.3, "least_unscreened_plasma_energy_over_polarisations_eV": 3.81, "polarisation_of_plasmon_and_onset": "in the direction in which the crystal conducts best", "lowest_plasmon_eV": 12.78, "interband_onset_eV": null, "reflectance_percent": {"450 nm": 24, "550 nm": 18, "633 nm": 32, "650 nm": 37}, "permittivity_at_633_nm": {"ε1": -0.75, "ε2": 3.9}, "dip_in_reflectance": {"wavelength_nm": 520, "reflectance_percent": 17}, "interband_ε2": {"0.5 eV": 70, "0.75 eV": 29, "1 eV": 12, "1.25 eV": 6.2, "1.5 eV": 4.4, "2 eV": 3.5, "3 eV": 5.0, "5 eV": 11}, "plasmonic_quality_−ε1/ε2_at_633_nm": 0.19, "colour_CIELAB": {"L*": 53, "a*": 17, "b*": -4, "C*": 17}, "sunlight_absorbed_by_an_opaque_piece_percent": 46, "daylight_through_a_10_nm_film_percent": 69, "width_of_hyperbolic_range_eV": 0.0, "absorption_of_a_small_sphere_in_water_um2_per_um3": {"400 to 700 nm": 20, "700 to 1350 nm": 14}, "mean_interband_ε2_from_800_to_2500_nm": 19}, "ground_state": {"method": "r²SCAN+rVV10", "program": "dft", "energy_above_hull_meV_per_atom": 6, "magnetic_order": "none"}, "notes_on_the_results": {"notes": ["The free electrons' plasma energy is 4.30 eV (4.6 along b, 4.4 at 48° from a and 3.8 at 34° from c). The plasmon is given for light polarised in the direction in which the crystal conducts best. That polarisation's ε₁ first rises through zero at 2.01 eV, but with an ε₂ of 3.7 that is too damped to count as a plasmon. With such a loss a zero counts only if its width is under a fifth of its energy, and this one's width is 0.74 eV. The lowest zero that is sharp, or has little loss, is the plasmon at 12.78 eV.", "Up to 8 eV, the mean ε₂ of the transitions between bands has local peaks of 12 at 4.7 eV and 11 at 7.2 eV. For light polarised in the direction in which the crystal conducts best, the ε₂ of the transitions between bands is already over 1 at 0.3 eV, the lowest energy that is looked at, so no onset is given. A clear window, in which it stays under 1 just above the plasmon, is looked for only where the plasmon lies under 5 eV.", "At 633 nm, depending on the polarisation, the reflectance runs from 31 to 35%, a contrast of 4 points.", "Between 0.5 and 5 eV, a small sphere of it in water absorbs with its most prominent peak at 1.76 eV, where its cross-section for each volume is 44 μm² per μm³ and ε is −2.8 + 3.9i for the polarisation that absorbs most. The sphere's plasmon needs ε₁ near −3.5 and a small ε₂.", "From 5.58 eV to 5.72 eV, ε₁ is negative for one polarisation and positive for another, and that is the widest of several such stretches. But to count as hyperbolic it has to be larger in size than ε₂ in both, and no such range is 0.05 eV wide. Within that stretch it comes nearest at 5.62 eV, where ε is −0.33 + 6.6i at 41° from a and 0.32 + 6.2i at 27° from c."]}, "run_times": {"this_property": ["r²SCAN+rVV10 single point with independent-particle optics (12 atoms, 240 k-points, 120-point k-mesh for the optics, 220 bands, k·p interpolation between the k-points): 68 s on 16 vCPUs (Intel Xeon)."]}}